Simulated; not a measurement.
{"formula": "HfS3", "space_group": "Cmcm", "property": "Seebeck coefficient against doping and temperature", "of": {"carriers": "electrons"}, "method": {"name": "Boltzmann equation at a constant relaxation time, on r²SCAN's bands with spin–orbit coupling and without rVV10", "program": "The DFT code and BoltzTraP2 26.3.1", "known_error": "In our only tests with gaps over 1 eV in r²SCAN, on three oxides and TiCoSb, whose gaps reach 2.2 eV, it fell short of all 14 measured coefficients, typically by a third. Our checks add no k-points between the lines that a note describes, so a value can occasionally be off by several times what they show, above all where many bands cross near an edge, as in a supercell."}, "notes": ["Each mass is that of one parabolic band with as many electrons and the same conductivity or Seebeck coefficient.", "While one sign of carrier conducts, the coefficient depends on how the relaxation time changes with energy, and not on its length. The second set of values has scattering in proportion to the density of states, which in doped crystals missed measurements by more, nearly always falling short, and sometimes had the wrong sign.", "Doping only moves the Fermi level in the static crystal's bands, which is crude at 10²¹ per cm³. Phonon drag and polarons are left out, and whether the crystal can be so doped or so heated isn't calculated.", "The remaining notes are on the crystal's structure and ground state.", "The gap in r²SCAN+rVV10 is typically 20 to 30% too narrow, by our tests."], "caution": "Some of these results are doubtful; see the notes after them.", "structure": {"cell": {"a": 5.1, "b": 18.193, "c": 3.596}, "sites": [["Hf", "4c", 0, 0.1742, 0.25], ["S", "4c", 0, 0.7239, 0.25], ["S", "8g", 0.2042, 0.9111, 0.25]], "relaxed_in": "r²SCAN+rVV10", "starting_structure": "a calculated one from the Alexandria database"}, "values": {"net_doping_per_cm3": [1e+18, 1e+19, 1e+20, 1e+21], "seebeck_coefficient_microvolt_per_K": {"300 K": [-505, -309, -130, -50], "600 K": [-597, -400, -211, -90], "900 K": [-659, -466, -274, -127]}, "seebeck_coefficient_with_scattering_by_density_of_states_microvolt_per_K": {"300 K": [-457, -264, -105, -23], "600 K": [-547, -350, -162, -34], "900 K": [-594, -398, -205, -56]}, "seebeck_coefficient_by_axis_microvolt_per_K": {"a": {"300 K": [-505, -309, -133, -78], "600 K": [-633, -436, -256, -128], "900 K": [-726, -532, -342, -170]}, "b": {"300 K": [-458, -260, -70, -3], "600 K": [-526, -328, -138, -46], "900 K": [-572, -384, -194, -84]}, "c": {"300 K": [-507, -311, -132, -29], "600 K": [-589, -391, -198, -59], "900 K": [-634, -440, -246, -88]}}, "conductivity_over_relaxation_time_1e18_per_ohm_m_s": {"300 K": [0.043, 0.43, 4.2, 39], "600 K": [0.041, 0.41, 4.1, 39], "900 K": [0.04, 0.4, 4.0, 38]}, "conductivity_over_relaxation_time_by_axis_1e18_per_ohm_m_s": {"a": {"300 K": [0.026, 0.26, 2.5, 50], "600 K": [0.028, 0.28, 2.9, 52], "900 K": [0.035, 0.35, 3.6, 54]}, "b": {"300 K": [0.0052, 0.051, 0.34, 0.9], "600 K": [0.0031, 0.031, 0.24, 0.87], "900 K": [0.0022, 0.021, 0.18, 0.85]}, "c": {"300 K": [0.097, 0.97, 9.6, 66], "600 K": [0.093, 0.93, 9.1, 63], "900 K": [0.084, 0.83, 8.1, 59]}}, "undoped_seebeck_coefficient_microvolt_per_K": {"600 K": -504, "900 K": -388}, "undoped_seebeck_coefficient_with_scattering_by_density_of_states_microvolt_per_K": {"600 K": -750, "900 K": -582}, "undoped_seebeck_coefficient_by_axis_microvolt_per_K": {"a": {"600 K": -451, "900 K": -544}, "b": {"600 K": 96, "900 K": 92}, "c": {"600 K": -553, "900 K": -347}}, "undoped_conductivity_over_relaxation_time_1e18_per_ohm_m_s": {"600 K": 3.5e-05, "900 K": 0.0039}, "undoped_conductivity_over_relaxation_time_by_axis_1e18_per_ohm_m_s": {"a": {"600 K": 2.4e-05, "900 K": 0.0032}, "b": {"600 K": 3.9e-06, "900 K": 0.00032}, "c": {"600 K": 7.5e-05, "900 K": 0.0083}}, "undoped_carriers_of_each_sign_per_cm3": {"600 K": 600000000000000.0, "900 K": 7.2e+16}, "fermi_level_above_the_conduction_band_bottom_eV": {"300 K": [-0.08, -0.02, 0.06, 0.3], "600 K": [-0.23, -0.11, 0.03, 0.28], "900 K": [-0.39, -0.21, -0.02, 0.26]}, "conductivity_mass_in_electron_masses": {"300 K": [0.66, 0.66, 0.68, 0.72], "600 K": [0.68, 0.68, 0.69, 0.73], "900 K": [0.7, 0.7, 0.71, 0.74]}, "seebeck_mass_in_electron_masses": {"300 K": [1.1, 1.1, 1.1, 1.7], "600 K": [1.1, 1.1, 1.1, 1.6], "900 K": [1.2, 1.2, 1.3, 1.6]}, "highest_power_factor_over_relaxation_time_1e10_W_per_m_K2_s": {"300 K": 9.7, "600 K": 31, "900 K": 61}, "doping_at_that_power_factor_per_cm3": {"300 K": 9e+20, "600 K": 1e+21, "900 K": 1e+21}, "seebeck_coefficient_at_that_power_factor_microvolt_per_K": {"300 K": -52, "600 K": -90, "900 K": -127}, "with_a_coefficient_of_at_least_100_microvolt_per_K": {"highest_power_factor_over_relaxation_time_1e10_W_per_m_K2_s": {"300 K": 7.2, "600 K": 29}, "doping_at_that_power_factor_per_cm3": {"300 K": 8e+19, "600 K": 7e+20}, "seebeck_coefficient_at_that_power_factor_microvolt_per_K": {"300 K": -144, "600 K": -101}}, "gap_of_these_bands_eV": 1.25}, "ground_state": {"method": "r²SCAN+rVV10", "program": "dft", "energy_above_hull_meV_per_atom": 8, "magnetic_order": "none"}, "notes_on_the_results": {"notes": ["The bands have a gap of 1.25 eV, against a gap of 1.25 eV without spin–orbit coupling.", "Within 0.3 eV of their bottom, the conduction bands have minima at the zone-boundary point k = (0, 1, 0) (one valley) and at a point near k = (0.5, 0, 0) (2 valleys, 0.21 eV higher). Here k is in the reciprocal axes of the conventional cell. Valleys with a barrier of under 15 meV between them count as one. Where two bands cross, the interpolation can make the crossing look like a valley.", "The sums count the calculated bands' states within 1.2 eV of the band edges, with BoltzTraP2's limit on the Fermi function's argument (fd._FD_XMAX) set to 60. For the second set, our script finds the mean squared velocity at each energy in bins of 0.005 meV, on up to eight randomly shifted k-meshes.", "BoltzTraP2 interpolated the bands from 827 k-points that symmetry leaves distinct, and misses further points near the edges by about 1 meV. The crystal's lattice planes lie up to 9.1 Å apart, so each k-point near a band edge was put on a line of 16 across the zone, at right angles to those planes. As a check, the sums were repeated with lines of half as many, and with a Fourier series that is smoother from one line to the next, each time with other random shifts. That changes the given tables of Seebeck coefficients and conductivities by 2% or less, with a coefficient's size taken as at least 86 μV/K and at most 500.", "The undoped values hang on the gap, and the coefficient above all on the assumption that electrons and holes have the same relaxation time. At 600 and 900 K they hold only for a perfect crystal, since a real one's defects can outnumber so few carriers. At 300 K so few carriers cross the gap that they aren't given.", "The values without an axis are for grains of all orientations side by side. It can conduct under 5% as well along b as it does at best, so the coefficient there is of little use, and a few carriers of the other sign can set it.", "The highest power factor is sought among the dopings of 10¹⁷ to 10²¹ per cm³ that give the coefficient the carriers' own sign, and leave the Fermi level within 0.5 eV of the gap. At 600 and 900 K it is still rising at one of those limits. At 300 and 600 K its coefficient is under 100 μV/K in size, so the carriers' own conduction of heat would leave a poor thermoelectric.", "The remaining notes are on the crystal's structure and ground state.", "The crystal lies 8 meV per atom above another structure of this formula, one from the Materials Project in space group P2_1/m."]}, "run_times": {"this_property": ["r²SCAN single point, 2 runs (8 atoms): 8 s (60 k-points) and 10 s (224 k-points) on 4 vCPUs (AMD EPYC).", "r²SCAN single point with band energies, 2 runs (8 atoms, 60 k-points): 6 s (bands at 4 k-points) and 10 s (bands at 68 k-points) on 4 vCPUs (AMD EPYC).", "r²SCAN+SOC single point with band energies, 3 runs (8 atoms, 60 k-points): from 13 s (bands at 56 k-points) to 20 s (bands at 136 k-points) on 16 vCPUs (AMD EPYC), summing to 51 s.", "r²SCAN+SOC single point with band energies, 3 runs (8 atoms, 60 k-points): from 2.7 min (bands at 183 k-points) to 3.4 min (bands at 184 k-points) on 4 vCPUs (Intel Xeon), summing to 9.4 min.", "BoltzTraP2, band interpolation and Boltzmann transport, 3 runs (8 atoms, 10 bands): from 13 s (455 irreducible k-points) to 17 s (827 irreducible k-points) on 4 vCPUs (AMD EPYC), summing to 47 s.", "BoltzTraP2, band interpolation and search for valleys (8 atoms, 10 bands, 283 irreducible k-points): 4 s on 4 vCPUs (AMD EPYC).", "Together these used 57 vCPU-minutes."]}}